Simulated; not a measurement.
{"formula": "Sr2BiSbO6", "space_group": "Pn-3", "property": "Bader charges", "method": {"name": "r²SCAN, with Bader's analysis of the density", "program": "our DFT code", "known_error": "In our tests on over 100 crystals, our DFT code's and VASP's mean charges of an element differed by 0.01 e in the median, and by about 0.3 e at most, in perchlorates, where our DFT code's match a calculation with all the electrons."}, "notes": ["A Bader charge is not an oxidation state: in a salt it's usually smaller, and in an alloy it also counts how the atoms share the space.", "Our own script averages the atoms' charges, and gives any maximum of the density on a bond between two like atoms of a non-metal or metalloid to those atoms.", "The values leave out spin–orbit coupling.", "The remaining notes are on the crystal's structure and ground state.", "With spin–orbit coupling a gap in r²SCAN is usually too narrow, so it needn't be nearer the real one than the gap without."], "caution": "The crystal's structure or ground state is in some doubt; see the notes after the results.", "values": {"mean_charges_e": {"Sr": 1.65, "Bi": 1.98, "Sb": 3.02, "O": -1.38}, "mean_basin_volumes_Å3": {"Sr": 17.4, "Bi": 16.5, "Sb": 8.9, "O": 14.8}}, "structure": {"origin_choice": 2, "cell": {"a": 8.415}, "sites": [["Sr", "2a", 0.25, 0.25, 0.25], ["Sr", "6d", 0.25, 0.75, 0.75], ["Bi", "4b", 0, 0, 0], ["Sb", "4c", 0.5, 0.5, 0.5], ["O", "24h", 0.0348, 0.5423, 0.7695]], "relaxed_in": "r²SCAN", "starting_structure": "a calculated one from the Materials Project"}, "ground_state": {"method": "r²SCAN", "program": "our DFT code", "energy_above_hull_meV_per_atom": 41, "magnetic_order": "none"}, "notes_on_the_results": {"notes": ["The remaining notes are on the crystal's structure and ground state.", "Another structure of this formula, one from Alexandria in space group P2_1/c, lies 37 meV per atom below the crystal.", "The ground state's band edges weren't searched for again with spin–orbit coupling, so its gap with that may be too wide.", "Without spin–orbit coupling, a wide gap in r²SCAN of an oxide of Bi is typically within about 10% of the measured edge of absorption."]}, "run_times": {"this_property": ["Our DFT code, r²SCAN single point with Bader charges (40 atoms, 5×5×5 k-mesh): 33 s on 16 vCPUs (Intel Xeon)."]}}